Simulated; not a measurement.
{"material": "amorphous In₇₇Hf₂₃ oxide", "family": "amorphous oxide semiconductors", "design": {"base": "In", "second": "Hf", "second_percent": 23, "third": null, "third_percent": 0, "fourth": null, "fourth_percent": 0}, "nominal_atomic_percent": {"Hf": 8.8, "In": 29.45, "O": 61.76}, "method": "One cell of this glass, which learned potentials quenched from the melt and DFT then relaxed. One cell's values scatter about the glass's. Springs kept the hot anions from pairing. So fast a quench leaves more disorder than a real glass has, and the composition may really crystallise or unmix. VASP then calculated the cells in r²SCAN+rVV10 at one k-point, without spin. A cell counts as relaxed if no force is over 0.15 eV/Å. A learned potential proposes how the ions follow a strain or a field, and directions in which it slides are pinned. That can leave one cell's modulus a fifth too high. The moduli are Voigt's averages, an upper bound. Neighbours are counted within 1.32 times the cation's usual distance to its three nearest anions, and their means are over the cations. The mean bond length averages each kind of bond's median. The formation energy is from the elements' crystals and molecules, whose runs had their own cutoff and k-meshes, with no correction. The electrons' responses are plain r²SCAN's. The spectrum is of independent electrons on a finer mesh, with the empty bands raised by HSE06's shift. Tauc's line is fitted where α is 30,000 to 200,000 per cm, and no gap is given where it ends well below the cells' lowest transitions. The index is at 633 nm, from ε∞ in a finite field, with that spectrum's dispersion.", "check_against_measurements": {"summary": "Against measurements on dense films and bulk glasses of oxides and oxynitrides, this method's mean error, and its root-mean-square error in a change, were: density 1% low and 5% (45 cases); Young's modulus 18% low and 21% (29 cases); index 1% high and 3% (34 cases); dielectric constant κ 3% low and 37% (76 cases); Tauc gap 13% low and 23% (31 cases, and 1 with no value). Over amorphous materials of all sorts, they were 1% high and 2% for 50 bond lengths, and 1% high and 13% for 53 coordination numbers. No formation energy or thermal conductivity was compared.", "properties": {"density": {"bar": "met", "least_change_taken_as_resolved": "12%"}, "Young's modulus": {"bar": "missed, with an error in a change of 21% (23% among films), against a bar of 11% and 64% for predicting no change", "least_change_taken_as_resolved": "26%"}, "refractive index": {"bar": "missed, with an error in a change of 4.1% among films, against a bar of 3.5% and 19% for predicting no change", "least_change_taken_as_resolved": "7%"}, "dielectric constant κ": {"bar": "missed, with an error in a change of 37% (45% among films), against a bar of 15% and 90% for predicting no change", "least_change_taken_as_resolved": "57%"}, "mean bond length": {"bar": "missed, with an error in a change of 2.7% among films, against a bar of 2% and 22% for predicting no change", "least_change_taken_as_resolved": "4%"}, "mean coordination number": {"bar": "missed, with an error in a change of 13% (15% among films), against a bar of 10% and 69% for predicting no change", "least_change_taken_as_resolved": "17%"}}}, "atoms_in_the_cell": {"Hf": 9, "In": 30, "O": 63}, "density_g_per_cm3": 7.487, "youngs_modulus_gpa": 120.579, "mean_coordination": 5.923, "mean_bond_length_angstrom": 2.16, "formation_energy_ev_per_atom": -2.27, "bulk_modulus_gpa": 114.263, "shear_modulus_gpa": 45.532, "failures": [], "structure_from_the_learned_potential": {"cubic_cell_side_angstrom": 11.06, "positions_angstrom": {"Hf": [[6.786, 10.308, 8.13], [1.425, 10.287, 6.277], [10.431, 11.052, 2.79], [5.392, 8.096, 3.372], [5.603, 4.731, 8.909], [9.338, 0.846, 7.553], [3.718, 1.432, 7.393], [5.465, 2.532, 3.066], [2.25, 2.45, 4.111]], "In": [[3.274, 2.991, 10.181], [10.156, 8.431, 8.951], [1.007, 3.456, 7.112], [4.455, 4.587, 5.827], [4.612, 7.667, 6.838], [6.139, 1.737, 10.302], [9.624, 8.548, 5.659], [1.221, 8.237, 0.467], [8.113, 5.774, 7.413], [7.573, 5.126, 3.782], [1.623, 8.565, 3.613], [8.735, 2.768, 1.746], [10.87, 5.688, 3.224], [9.183, 3.378, 9.426], [5.756, 10.389, 1.089], [2.631, 0.055, 1.694], [0.723, 2.885, 1.131], [3.372, 9.292, 9.383], [9.604, 3.202, 5.206], [8.419, 8.333, 1.897], [1.565, 6.995, 6.374], [9.696, 6.066, 11.048], [8.936, 0.204, 10.739], [1.089, 0.585, 9.378], [7.693, 10.995, 4.461], [6.646, 2.377, 6.547], [2.12, 6.054, 9.349], [4.479, 10.722, 4.61], [5.079, 7.047, 0.292], [2.869, 5.264, 2.122]], "O": [[3.83, 10.131, 0.259], [3.455, 6.307, 5.476], [2.798, 0.625, 5.553], [1.127, 1.255, 2.859], [7.352, 3.89, 8.164], [5.273, 3.611, 10.58], [1.255, 4.089, 2.92], [8.132, 10.283, 6.449], [3.734, 1.197, 3.136], [0.92, 9.717, 1.894], [2.481, 8.741, 5.524], [5.368, 0.296, 6.934], [10.004, 2.954, 7.46], [0.157, 7.156, 4.693], [8.934, 10.212, 8.841], [5.31, 8.969, 8.451], [2.005, 1.488, 0.133], [9.232, 8.087, 10.866], [0.213, 8.669, 7.082], [3.123, 7.496, 10.736], [6.308, 8.358, 1.34], [9.036, 9.363, 3.823], [9.247, 5.422, 9.161], [8.063, 2.241, 10.86], [4.471, 6.553, 2.241], [0.987, 5.435, 7.588], [7.03, 7.075, 3.687], [3.812, 3.733, 3.331], [3.582, 4.765, 8.858], [8.977, 1.252, 3.407], [3.543, 9.402, 3.048], [9.312, 6.466, 2.061], [6.77, 10.702, 10.307], [0.347, 10.228, 4.543], [2.639, 10.721, 8.009], [5.806, 1.386, 1.4], [8.997, 10.272, 1.464], [2.861, 7.632, 8.042], [4.966, 3.128, 7.424], [7.383, 1.236, 8.336], [2.94, 3.111, 5.967], [6.217, 6.264, 9.948], [4.329, 1.314, 9.351], [6.187, 10.042, 3.198], [6.147, 3.836, 4.864], [9.491, 4.065, 3.295], [2.196, 4.381, 0.3], [0.146, 0.379, 7.258], [0.97, 9.623, 9.931], [5.997, 1.265, 4.568], [8.757, 7.717, 7.374], [10.187, 1.381, 9.477], [10.3, 1.364, 1.166], [10.111, 4.015, 0.396], [0.419, 6.896, 10.154], [8.432, 1.663, 5.852], [6.947, 3.723, 2.323], [8.766, 5.122, 5.56], [5.814, 5.935, 7.106], [1.405, 6.894, 2.212], [0.528, 2.763, 5.202], [5.293, 8.825, 5.276], [2.019, 2.31, 8.496]]}}, "structure_relaxed_by_dft": {"cubic_cell_side_angstrom": 11.035, "positions_angstrom": {"Hf": [[6.775, 10.249, 8.11], [1.409, 10.264, 6.268], [10.41, 11.015, 2.781], [5.37, 8.079, 3.354], [5.595, 4.724, 8.902], [9.323, 0.834, 7.522], [3.707, 1.427, 7.375], [5.46, 2.538, 3.052], [2.243, 2.447, 4.101]], "In": [[3.264, 2.99, 10.159], [10.115, 8.395, 8.939], [0.989, 3.433, 7.107], [4.444, 4.574, 5.829], [4.564, 7.646, 6.82], [6.131, 1.735, 10.257], [9.568, 8.512, 5.65], [1.22, 8.217, 0.474], [8.08, 5.765, 7.39], [7.564, 5.139, 3.767], [1.632, 8.545, 3.62], [8.699, 2.758, 1.728], [10.85, 5.676, 3.219], [9.168, 3.374, 9.397], [5.765, 10.366, 1.077], [2.636, 0.057, 1.689], [0.712, 2.886, 1.131], [3.357, 9.272, 9.367], [9.577, 3.191, 5.168], [8.384, 8.317, 1.917], [1.541, 6.97, 6.37], [9.629, 6.057, 11.017], [8.92, 0.191, 10.707], [1.085, 0.589, 9.38], [7.682, 10.984, 4.437], [6.635, 2.368, 6.536], [2.1, 6.027, 9.353], [4.482, 10.692, 4.625], [5.082, 7.02, 0.265], [2.868, 5.259, 2.12]], "O": [[3.828, 10.097, 0.264], [3.416, 6.278, 5.438], [2.785, 0.618, 5.53], [1.12, 1.259, 2.856], [7.33, 3.875, 8.154], [5.254, 3.607, 10.578], [1.261, 4.081, 2.911], [8.124, 10.258, 6.423], [3.74, 1.194, 3.124], [0.918, 9.704, 1.892], [2.49, 8.716, 5.538], [5.35, 0.27, 6.917], [9.959, 2.946, 7.427], [0.14, 7.143, 4.694], [8.93, 10.189, 8.808], [5.287, 8.924, 8.44], [2.011, 1.494, 0.14], [9.17, 8.085, 10.842], [0.184, 8.655, 7.069], [3.119, 7.467, 10.727], [6.281, 8.335, 1.333], [9.059, 9.365, 3.805], [9.253, 5.424, 9.11], [8.045, 2.234, 10.825], [4.485, 6.526, 2.233], [0.983, 5.409, 7.588], [7.057, 7.104, 3.672], [3.808, 3.728, 3.329], [3.577, 4.766, 8.835], [8.97, 1.276, 3.394], [3.552, 9.359, 3.048], [9.297, 6.458, 2.057], [6.755, 10.661, 10.256], [0.36, 10.222, 4.527], [2.629, 10.695, 7.988], [5.84, 1.381, 1.397], [8.94, 10.263, 1.472], [2.824, 7.61, 8.04], [4.955, 3.114, 7.436], [7.367, 1.219, 8.302], [2.948, 3.075, 5.964], [6.298, 6.221, 9.96], [4.315, 1.294, 9.334], [6.193, 10.011, 3.192], [6.147, 3.836, 4.85], [9.472, 4.059, 3.265], [2.18, 4.396, 0.286], [0.176, 0.437, 7.226], [0.967, 9.6, 9.912], [5.985, 1.276, 4.562], [8.669, 7.725, 7.366], [10.163, 1.386, 9.445], [10.289, 1.342, 1.151], [10.078, 4.01, 0.385], [0.396, 6.88, 10.15], [8.422, 1.647, 5.829], [6.924, 3.745, 2.303], [8.762, 5.133, 5.537], [5.782, 5.922, 7.104], [1.408, 6.884, 2.222], [0.53, 2.774, 5.184], [5.29, 8.785, 5.267], [2.019, 2.302, 8.486]]}}, "run_times": ["melt and quench on the learned potential PET-MAD-S 1.6 (with VASP's single points, to correct its pressure), 6 runs (102 atoms): 3,765 to 7,911 s each on 16 vCPUs (AMD EPYC).", "r²SCAN+rVV10 relaxation in VASP, 6 runs (102 atoms): 749 to 3,571 s each on 16 vCPUs (AMD EPYC).", "r²SCAN response to a field in VASP, 4 runs (102 atoms): 1,302 to 2,656 s each on 16 vCPUs (AMD EPYC, Intel Xeon).", "r²SCAN+rVV10 force constants in VASP, 4 runs (102 atoms): 864 to 1,618 s each on 16 vCPUs (AMD EPYC, Intel Xeon).", "r²SCAN+rVV10 elastic constants in VASP, 6 runs (102 atoms): 1,441 to 3,028 s each on 16 vCPUs (AMD EPYC, Intel Xeon).", "HSE06 levels in VASP, 4 runs (102 atoms): 364 to 612 s each on 16 vCPUs (AMD EPYC, Intel Xeon).", "r²SCAN optical spectrum in VASP, 4 runs (102 atoms): 1,199 to 2,762 s each on 16 vCPUs (AMD EPYC, Intel Xeon)."]}